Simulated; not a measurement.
{"title": "Cl₂ breaking the last Si–Si back bond of (*Si)SiCl₃, on Si(111), with one H on each top Si atom (after 2 HCl)", "sort": "cleavage of the last back bond", "process": "chemical etching, by neutral molecules or atoms in a vacuum, with no ions, light or solvent", "equation": "(*Si)SiCl₃ + Cl₂(g) → *SiCl + SiCl₄(g)", "notation": "A star marks an atom that is bound to the rest of the solid, a dot a dangling bond, and (g) one molecule or atom in the gas.", "surface": "Si(111), with one H on each top Si atom. On the reacting Si atom, Cl took the place of H. The surface had already been through (*Si)₃SiCl + HCl(g) → (*Si)₂SiCl₂ + *SiH. Then came (*Si)₂SiCl₂ + HCl(g) → (*Si)SiCl₃ + *SiH. Each earlier step gave the lowest such product that a search found, whatever its barrier.", "molecules": ["Cl₂, chlorine"], "series": [{"series": "A molecule breaks one of a surface atom's bonds (the proton's relay: none; the surface: Si(111), with one H on each top Si atom; the site: 1; the bond: to *Si (a back bond); the atom's end groups: Cl₃; the atom's bonds to the solid: 1; the earlier steps: 2 × HCl)", "what_changes": "the etchant", "here": "Cl₂"}, {"series": "A molecule breaks one of a surface atom's bonds (the etchant: Cl₂; the proton's relay: none; the atom's end groups: Cl₃; the atom's bonds to the solid: 1; the earlier steps: 2 × HCl; the kind of bond: one to the solid)", "what_changes": "the surface and its site", "here": "Si(111), with one H on each top Si atom; site 1; (*Si)SiCl₃; bond to *Si (a back bond)"}, {"series": "A molecule breaks one of a surface atom's bonds (the etchant: Cl₂; the proton's relay: none; the surface: Si(111), with one H on each top Si atom; the site: 1; the atom's end groups at first: Cl; the kind of bond: one to the solid; the earlier steps' gas: HCl)", "what_changes": "the number of earlier steps on that atom", "here": "2, (*Si)SiCl₃, bond to *Si (a back bond)"}, {"series": "A molecule breaks one of a surface atom's bonds (the etchant: X₂; the proton's relay: none; the surface: Si(111), with one H on each top Si atom; the site: 1; the bond: to *Si (a back bond); the atom's end groups: X₃; the atom's bonds to the solid: 1; the earlier steps: 2 × HX)", "what_changes": "the halogen X", "here": "Cl"}], "method": {"slab": "The slab was cut from the bulk crystal, with 3 bilayers and an H-capped back. The lowest bilayer and its H are held. For this record DFT relaxed all but the 27 held atoms of the slab's 76 (Si₅₄H₁₉Cl₃), in a periodic cell of 11.53 by 11.53 Å at 120° (1.15 nm²) that is 25 Å high.", "dft": "Plane-wave PAW DFT, with a cutoff of 510 eV (around which the plane waves fade out), a 2×2 mesh of k-points shifted from Γ by 0.5 and 0.5 of a step, Gaussian smearing of 0.01 eV and a dipole correction. Each gas is one molecule in a box, at the same cutoff. Structures were converged on r²SCAN+rVV10's own forces, to 0.03 eV/Å unless a doubt says otherwise, by our optimiser, in which a learned potential only chooses the next point. Each energy is then a single point with a search for lower electronic states, magnetic ones included. The values in HSE06-D3(BJ), rev-vdW-DF2, RPBE and ωB97M-V are such single points on r²SCAN+rVV10's structures, and not those methods' own minima or saddles. RPBE has no dispersion term, so can put a state that dispersion binds, as it does a large adsorbed molecule, far too high.", "search": "Paths were searched with the potential PET-MAD (PET-MAD-S 1.6, learned from r²SCAN without spin), with D3(BJ) added. From 1 choice of reacting atoms it relaxed 80 poses with the bonds half made, tried to climb from 5 of them to saddles, and drove the bonds from 26 other starts, and found 0 paths. A path, or another reaction altogether, may exist. Beside those counts, a second search from 24 new starts, with another learned potential, offered DFT no further path. Paths that begin after some other reaction were refused. That was so for 1 of the first search's tries, so another reaction may come first. The lowest product was also sought by a second search, from new starts. A further try sought open lines along which to lead the etchant to the bond, but none looked promising in PET-MAD, so DFT followed none.", "zero_point_terms": "They are harmonic, from the vibrations of 15 atoms at and around the reacting bonds, with all the others held.", "warnings": "The optimiser's points go through the program's interface for dynamics, which can warn of a trajectory's energy whenever the search jumps to an unrelated structure. A real change of electronic state at a given structure shows against its single point, and is then listed as a doubt."}, "known_errors": ["Where 17 saddles from the same search were set against experiments, mostly for small molecules on silicon and metals, r²SCAN+rVV10's energy from the gas was off by 0.38 eV on average (70% of their mean size), and too low in 16. Against seven measured activation energies of eliminations from silanes, halodisilanes and germanes in the gas, r²SCAN+rVV10 with zero-point terms was off by 0.18 eV on average (8%), and missed our mark on the changes between like reactions (0.28 eV off, or about 100% of their mean size). On those molecules ωB97M-V (7%) and CCSD(T) (5%) met our marks. The highest step of one atom's removal didn't predict the measured activation energies of eight whole etches of Si and SiO₂, and missed our mark. Three of those, all by halogens or their atoms, had a stage for which no path to a stable product was found, and the other five were off by 0.8 eV on average (about 80%).", "In a random 44 steps with a whole barrier, a harder search from another seed moved that by a mean 0.04 eV (3%), and lowered no highest saddle by over 0.05 eV, but in two it found only a barrier 0.3 or 0.5 eV (5 or 48%) higher. Of eight with a partial or stray path, it lowered one by 1.05 eV (75% of those barriers' mean). Of 11 with no barrier, it gave a saddle in one. ", "Energies are electronic ones, extrapolated to no smearing, with no zero-point, thermal or entropy terms and no spin–orbit coupling. They hold for this slab and coverage, and the slab's size wasn't varied for this case.", "A surface that earlier steps prepared may not be in its lowest form. ", "The earlier steps leave the group in a pit, where its neighbours' new atoms can press on it, and its leaving relieves that strain. "], "doubts": ["In this step both of the molecule's halves form new bonds. A step in which one atom is taken and the rest escapes as a radical wasn't searched, and may be easier."], "reacting_bonds": {"mechanism_searched": "The reacting Si atom gains Cl, and the Si atom from which it parts gains Cl.", "where_the_product's_search_began": "directly", "bonds_to_form": ["Si46–Cl77", "Si45–Cl78"], "bonds_to_break": ["Cl77–Cl78", "Si46–Si45"]}, "outcome": "No path for this step was found, so the barrier is unknown. The search ended thus: “The search with the potential found no path.” The product is the lowest that a separate search with the potential found, relaxed by DFT.", "values": [{"quantity": "barrier", "definition": "No path was found.", "eV": null}, {"quantity": "reaction energy", "definition": "The energy of the products apart less that of the reactants apart. It's negative where the step releases energy.", "eV": {"r²SCAN+rVV10": -3.51, "HSE06-D3(BJ)": -3.19, "rev-vdW-DF2": -3.18, "RPBE": -3.72, "ωB97M-V": -3.4}, "agreement": "The slab's 4 methods with dispersion agree on the sign, and span 0.33 eV, or 9% of r²SCAN+rVV10's value. RPBE, without dispersion, has the same sign as r²SCAN+rVV10.", "zero_point_term_to_add_eV": {"r²SCAN+rVV10": 0.03}}], "states": {"about": "All of these are r²SCAN+rVV10's, unless a key names another method. An atom's number is its place in the cell, and a bonded neighbour is any atom within about 1.3 times the sum of the covalent radii, which at a saddle can be a mere contact. Stiff vibrations are the harmonic ones above 1300 cm⁻¹, of the atoms around the reacting bonds alone. Bader's charges are left out where their basins were doubtful, and on a slab with covalent bonds between like atoms, where their signs can mislead. Löwdin's are on another scale, and are too positive by the electrons that their orbitals miss, as their mean shows. A slab's gap and edges are those of the whole thin slab at its k-points, surface states and underside included, so they aren't the material's own. Those points omit Γ, so they can overstate even the slab's gap, and serve only to compare states. Where a molecule has no bound empty level, its LUMO is a state of its box. The dipole is the whole cell's, and is positive where its positive end is on top.", "in_order": [{"state": "the surface before the step", "is": "a minimum", "lengths_Å": {"Si46–Si45": 2.42}, "stiff_vibrations_per_cm": [2184, 2186], "bonded_neighbours_Å": {"Si45": "Si54 2.35, Si48 2.35, Si46 2.42, Si30 2.51", "Si46": "Cl72 2.05, Cl73 2.05, Cl75 2.07, Si45 2.42"}, "loewdin_charges_e": {"Si45": -0.01, "Si46": 0.88, "mean of all atoms": 0.04}, "gap_eV": {"r²SCAN+rVV10": 1.48, "HSE06-D3(BJ)": 1.91}, "band_edges_from_the_vacuum_eV": {"r²SCAN+rVV10": {"highest_filled": -5.42, "lowest_empty": -3.94}, "HSE06-D3(BJ)": {"highest_filled": -5.68, "lowest_empty": -3.77}}, "dipole_e_Å": -0.22}, {"state": "the arriving gas", "is": "a molecule of Cl₂", "lengths_Å": {"Cl77–Cl78": 1.99}, "bonded_neighbours_Å": {"Cl77": "Cl78 1.99", "Cl78": "Cl77 1.99"}, "loewdin_charges_e": {"Cl77": 0.05, "Cl78": 0.05, "mean of all atoms": 0.05}, "homo_lumo_gap_eV": {"r²SCAN+rVV10": 3.47, "HSE06-D3(BJ)": 4.75}}, {"state": "the surface after the step", "is": "a minimum", "lengths_Å": {"Si45–Cl78": 2.14}, "stiff_vibrations_per_cm": [2161, 2163], "bonded_neighbours_Å": {"Si45": "Cl78 2.14, Si48 2.32, Si54 2.32, Si30 2.47", "Cl78": "Si45 2.14"}, "loewdin_charges_e": {"Si45": 0.34, "Cl78": -0.25, "mean of all atoms": 0.04}, "gap_eV": {"r²SCAN+rVV10": 1.52, "HSE06-D3(BJ)": 1.95}, "band_edges_from_the_vacuum_eV": {"r²SCAN+rVV10": {"highest_filled": -5.25, "lowest_empty": -3.72}, "HSE06-D3(BJ)": {"highest_filled": -5.49, "lowest_empty": -3.54}}, "dipole_e_Å": -0.1}, {"state": "the leaving gas", "is": "a molecule of SiCl₄", "lengths_Å": {"Si46–Cl77": 2.02}, "bonded_neighbours_Å": {"Si46": "Cl72 2.02, Cl75 2.02, Cl77 2.02, Cl73 2.02", "Cl77": "Si46 2.02"}, "loewdin_charges_e": {"Si46": 1.19, "Cl77": -0.2, "mean of all atoms": 0.08}, "homo_lumo_gap_eV": {"r²SCAN+rVV10": 7.08, "HSE06-D3(BJ)": 7.88}}]}, "structures": {"about": "Positions in Å of the reacting groups and the atoms that hold them, with the vacuum along +z. The minima and saddles are r²SCAN+rVV10's. The slab is periodic in its plane, so two bonded atoms may be printed a cell apart.", "the surface before the step": "Si30 3.84 2.30 11.62; Si45 3.84 2.06 14.12; Si46 3.85 3.05 16.32; Si48 5.88 0.96 14.56; Si54 1.81 0.96 14.56; Cl72 5.48 4.12 16.95; Cl73 2.25 4.17 16.95; Cl75 3.83 1.40 17.56", "the surface after the step": "Si30 3.85 2.31 11.59; Si45 3.85 1.99 14.04; Si48 5.85 0.93 14.57; Si54 1.84 0.94 14.57; Cl78 3.85 3.26 15.76"}, "run_times": ["r²SCAN+rVV10 relaxation, with the learned potential PET-MAD choosing the steps, 15 runs (72 to 78 atoms): 19 to 262 s each on 16 vCPUs (AMD EPYC, Intel Xeon).", "r²SCAN+rVV10 single point, with a search for lower electronic states, 21 runs (72 to 78 atoms): 43 to 191 s each on 16 vCPUs (AMD EPYC, AMD EPYC 9755, Intel Xeon, Intel Xeon 6975P-C).", "search for the lowest product with the learned potential PET-MAD and D3(BJ), 3 runs (74 to 78 atoms): 126 to 237 s each on 16 vCPUs (AMD EPYC).", "r²SCAN+rVV10 relaxation of a molecule in the DFT code, with the learned potential PET-MAD choosing the steps, 4 runs (2 to 5 atoms): 10 to 25 s each on 8 vCPUs (AMD EPYC, Intel Xeon).", "r²SCAN+rVV10 single point of a molecule in the DFT code, with a search for lower electronic states, 4 runs (2 to 5 atoms): 13 to 21 s each on 8 vCPUs (AMD EPYC).", "relaxations with the learned potential PET-MAD and D3(BJ) (76 atoms): 95 s on 8 vCPUs (Intel Xeon).", "search for the step's paths with the learned potential PET-MAD and D3(BJ), 2 runs (78 atoms): 2,725 to 3,655 s each on 16 vCPUs (AMD EPYC).", "starts for a second search with the learned potential PET-MAD and D3(BJ), 2 runs (78 atoms): 216 to 347 s each on 8 vCPUs (AMD EPYC, Intel Xeon).", "searches for saddles and their ends with a learned potential, and not DFT, 2 runs (78 atoms): 63 to 183 s each on one shared H100.", "first guesses at the step's saddles with the learned potential PET-MAD and D3(BJ) (78 atoms): 348 s on 16 vCPUs (AMD EPYC).", "relaxations with a learned potential, and not DFT (73 atoms): 12 s on one shared H100.", "checks of the proposed structures with the learned potential PET-MAD and D3(BJ) (78 atoms): 19 s on 8 vCPUs (Intel Xeon).", "rev-vdW-DF2 single point of a molecule in the DFT code, with a search for lower electronic states, 2 runs (2 to 5 atoms): 9 to 14 s each on 8 vCPUs (AMD EPYC).", "RPBE single point of a molecule in the DFT code, with a search for lower electronic states, 2 runs (2 to 5 atoms): 5 to 6 s each on 8 vCPUs (AMD EPYC).", "HSE06-D3(BJ) single point of a molecule in the DFT code, with a search for lower electronic states, 2 runs (2 to 5 atoms): 9 to 12 s each on 8 vCPUs (AMD EPYC).", "ωB97M-V single point of a molecule in the DFT code, with a search for lower electronic states, 2 runs (2 to 5 atoms): 19 to 100 s each on 8 vCPUs (AMD EPYC, Intel Xeon).", "rev-vdW-DF2 single point, with a search for lower electronic states, 3 runs (73 to 76 atoms): 31 to 49 s each on 16 vCPUs (AMD EPYC, Intel Xeon).", "RPBE single point, with a search for lower electronic states, 3 runs (73 to 76 atoms): 21 to 37 s each on 16 vCPUs (AMD EPYC, Intel Xeon).", "HSE06-D3(BJ) single point, with a search for lower electronic states, 3 runs (73 to 76 atoms): 12 to 14 s each on one H200.", "ωB97M-V single point, with a search for lower electronic states, 2 runs (73 to 76 atoms): 28 to 29 s each on one H200.", "r²SCAN+rVV10 force constants by finite differences in the DFT code, 10 runs (73 to 78 atoms): 602 to 1,384 s each on 16 vCPUs (AMD EPYC 9755, Intel Xeon 6975P-C).", "r²SCAN+rVV10 force constants by finite differences in the DFT code, 2 runs (2 to 5 atoms): 23 to 64 s each on 8 vCPUs (AMD EPYC).", "single points on a second search's paths with the learned potential PET-MAD and D3(BJ) (78 atoms): 58 s on 4 vCPUs (AMD EPYC).", "r²SCAN+rVV10 search for saddles and their ends in the DFT code, with the learned potential PET-MAD choosing the steps (78 atoms): 822 s on 16 vCPUs (Intel Xeon).", "rev-vdW-DF2 single points on 3 structures in the DFT code, with a search for lower electronic states, 2 runs (78 atoms): 203 to 237 s each on 16 vCPUs (AMD EPYC, AMD EPYC 9755).", "RPBE single points on 3 structures in the DFT code, with a search for lower electronic states, 2 runs (78 atoms): 175 to 300 s each on 16 vCPUs (AMD EPYC 9755, Intel Xeon).", "HSE06-D3(BJ) single points on 3 structures in the DFT code, with a search for lower electronic states (78 atoms): 46 s on one H200.", "search for open lines to the bond with the learned potential PET-MAD and D3(BJ) (78 atoms): 427 s on 16 vCPUs (AMD EPYC).", "r²SCAN+rVV10 search for a direct attack in the DFT code, with the learned potential PET-MAD choosing the steps (78 atoms): 432 s on 16 vCPUs (AMD EPYC 9755).", "HSE06-D3(BJ) single points on 3 structures in the DFT code, with a search for lower electronic states (78 atoms): 48 s on one H100."]}